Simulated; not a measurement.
{"series": "Permittivity and gap: rutile TiO₂ with n times 4 F for O and 1 Ti vacancy, in the lowest arrangement found, stress-free", "what_changes": "the share", "about": "These values are gathered from the members' own records, and the series may have further members that aren't given here. A pair of members is compared in the methods that have both. The methods disagree on it if two put it in opposite orders, each by more than any stated margin, and it's otherwise too close to tell if one is within that margin. Signs are counted likewise. A percentage is null where the mean size is within the margin. Agreement between methods doesn't show that they're right.", "quantities": [{"quantity": "1000 over the mean static permittivity", "methods_and_checks": [{"for": ["n = 0"], "about": "DFT in VASP at 0 K, in small ordered cells, from structures that the learned potential PET-MAD proposed. Each functional has its own relaxations. A ferroelectric cell's permittivity is that of one frozen domain. So a dopant or strain that makes it more polar can lower it here, and yet raise it at room temperature, by bringing the Curie point nearer. No such permittivity has a check against measurements. Of the checks against measurements that bear on such cells, r²SCAN+rVV10 passed 1 and missed 2, as the members' records say. Undoped rutile TiO₂ is much too soft here. Its permittivity in r²SCAN+rVV10 is about 270 along a and 440 along c, against a measured 90 and 167 at room temperature, and 115 and 251 at 4 K (Samara and Peercy). So it probably turns polar too readily with strain or dopants. In PBEsol even the stress-free crystal distorts, by its vibration at (½, ½, ¼), which the real one doesn't."}, {"for": ["n = 1 in 16 formula units, Ti₁₅O₂₈F₄", "n = 1 in 8 formula units, Ti₇O₁₂F₄"], "about": "DFT in VASP at 0 K, in small ordered cells, from structures that the learned potential PET-MAD proposed. Each functional has its own relaxations. A ferroelectric cell's permittivity is that of one frozen domain. So a dopant or strain that makes it more polar can lower it here, and yet raise it at room temperature, by bringing the Curie point nearer. No such permittivity has a check against measurements. Of the checks against measurements that bear on such cells, r²SCAN+rVV10 passed 1 and missed 3, as the members' records say. It missed the check of changes with doping and alloying. A doped cell is one arrangement in one shape of cell, either of which can decide the sign of a change. Undoped rutile TiO₂ is much too soft here. Its permittivity in r²SCAN+rVV10 is about 270 along a and 440 along c, against a measured 90 and 167 at room temperature, and 115 and 251 at 4 K (Samara and Peercy). So it probably turns polar too readily with strain or dopants. In PBEsol even the stress-free crystal distorts, by its vibration at (½, ½, ¼), which the real one doesn't."}], "members": [{"member": "n = 0", "note": "Its own record lists a doubt.", "r²SCAN+rVV10": 3.1, "PBEsol": 2.1, "LDA": 4.1}, {"member": "n = 1 in 16 formula units, Ti₁₅O₂₈F₄", "note": "By formal charges, its ions' shifts give a polarisation in µC/cm² of 7.6 in r²SCAN+rVV10, 8.5 in PBEsol and 7.6 in the LDA. Its own record lists a doubt.", "r²SCAN+rVV10": 5.5, "PBEsol": 3.5, "LDA": 7.3}, {"member": "n = 1 in 8 formula units, Ti₇O₁₂F₄", "r²SCAN+rVV10": 13.3, "PBEsol": 11.2, "LDA": 15.5}], "agreement": {"margin": 0.4, "all methods": {"on_each_member's_sign": {"agree": 3, "disagree": 0}, "on_each_pair's_order": {"agree": 3, "disagree": 0}}, "PBEsol against r²SCAN+rVV10": {"on_each_member's_sign": {"agree": 3, "disagree": 0}, "on_each_pair's_order": {"agree": 3, "disagree": 0}, "mean_difference": -1.7, "mean_absolute_difference_as_percent_of_the_mean_size": 23.3, "mean_absolute_difference_in_changes_between_members_as_percent_of_their_mean_size": 10.8}, "LDA against r²SCAN+rVV10": {"on_each_member's_sign": {"agree": 3, "disagree": 0}, "on_each_pair's_order": {"agree": 3, "disagree": 0}, "mean_difference": 1.67, "mean_absolute_difference_as_percent_of_the_mean_size": 22.8, "mean_absolute_difference_in_changes_between_members_as_percent_of_their_mean_size": 11.8}}}, {"quantity": "the permittivity between fields of ±1 MV/cm along the most polarisable axis", "methods_and_checks": [{"for": ["n = 0"], "about": "DFT in VASP at 0 K, in small ordered cells, from structures that the learned potential PET-MAD proposed. Each functional has its own relaxations. Of the checks against measurements that bear on such cells, r²SCAN+rVV10 passed none and missed 1, as the members' records say."}, {"for": ["n = 1 in 16 formula units, Ti₁₅O₂₈F₄", "n = 1 in 8 formula units, Ti₇O₁₂F₄"], "about": "DFT in VASP at 0 K, in small ordered cells, from structures that the learned potential PET-MAD proposed. Each functional has its own relaxations. Of the checks against measurements that bear on such cells, r²SCAN+rVV10 passed none and missed 1, as the members' records say. A doped cell is one arrangement in one shape of cell, either of which can decide the sign of a change."}], "members": [{"member": "n = 0", "note": "Its own record lists a doubt.", "r²SCAN+rVV10": 304.0, "PBEsol": 415.0, "LDA": 272.0}, {"member": "n = 1 in 16 formula units, Ti₁₅O₂₈F₄", "note": "The field switches it in PBEsol. Its own record lists a doubt.", "r²SCAN+rVV10": 173.0, "PBEsol": 230.0, "LDA": 155.0}, {"member": "n = 1 in 8 formula units, Ti₇O₁₂F₄", "r²SCAN+rVV10": 79.7, "PBEsol": 91.0, "LDA": 70.7}], "agreement": {"margin": 8.2, "all methods": {"on_each_member's_sign": {"agree": 3, "disagree": 0}, "on_each_pair's_order": {"agree": 3, "disagree": 0}}, "PBEsol against r²SCAN+rVV10": {"on_each_member's_sign": {"agree": 3, "disagree": 0}, "on_each_pair's_order": {"agree": 3, "disagree": 0}, "mean_difference": 59.8, "mean_absolute_difference_as_percent_of_the_mean_size": 32.2, "mean_absolute_difference_in_changes_between_members_as_percent_of_their_mean_size": 44.4}, "LDA against r²SCAN+rVV10": {"on_each_member's_sign": {"agree": 3, "disagree": 0}, "on_each_pair's_order": {"agree": 3, "disagree": 0}, "mean_difference": -19.7, "mean_absolute_difference_as_percent_of_the_mean_size": 10.6, "mean_absolute_difference_in_changes_between_members_as_percent_of_their_mean_size": 10.3}}}, {"quantity": "the gap, in eV", "methods_and_checks": [{"for": ["n = 0"], "about": "DFT in VASP at 0 K, in small ordered cells, from structures that the learned potential PET-MAD proposed. Each functional has its own relaxations, but for the hybrids and any G₀W₀, which are on the r²SCAN+rVV10 structures. Of the checks against measurements that bear on such cells, HSE06 passed 1 and missed none, as the members' records say."}, {"for": ["n = 1 in 16 formula units, Ti₁₅O₂₈F₄", "n = 1 in 8 formula units, Ti₇O₁₂F₄"], "about": "DFT in VASP at 0 K, in small ordered cells, from structures that the learned potential PET-MAD proposed. Each functional has its own relaxations, but for the hybrids and any G₀W₀, which are on the r²SCAN+rVV10 structures. Of the checks against measurements that bear on such cells, HSE06 passed 1 and missed none, as the members' records say. A doped cell is one arrangement in one shape of cell, either of which can decide the sign of a change."}], "members": [{"member": "n = 0", "note": "Its own record lists a doubt.", "r²SCAN+rVV10": 2.21, "PBEsol": 1.87, "LDA": 1.84, "HSE06": 3.4, "dielectric-dependent hybrid": 3.0, "G₀W₀": 3.56}, {"member": "n = 1 in 16 formula units, Ti₁₅O₂₈F₄", "note": "Its own record lists a doubt.", "r²SCAN+rVV10": 2.37, "PBEsol": 2.03, "LDA": 1.99, "HSE06": 3.57, "dielectric-dependent hybrid": 3.34}, {"member": "n = 1 in 8 formula units, Ti₇O₁₂F₄", "r²SCAN+rVV10": 2.57, "PBEsol": 2.19, "LDA": 2.17, "HSE06": 3.82, "dielectric-dependent hybrid": 3.76}], "agreement": {"margin": 0.02, "all methods": {"on_each_member's_sign": {"agree": 3, "disagree": 0}, "on_each_pair's_order": {"agree": 3, "disagree": 0}}, "PBEsol against r²SCAN+rVV10": {"on_each_member's_sign": {"agree": 3, "disagree": 0}, "on_each_pair's_order": {"agree": 3, "disagree": 0}, "mean_difference": -0.353, "mean_absolute_difference_as_percent_of_the_mean_size": 14.8, "mean_absolute_difference_in_changes_between_members_as_percent_of_their_mean_size": 11.1}, "LDA against r²SCAN+rVV10": {"on_each_member's_sign": {"agree": 3, "disagree": 0}, "on_each_pair's_order": {"agree": 3, "disagree": 0}, "mean_difference": -0.383, "mean_absolute_difference_as_percent_of_the_mean_size": 16.1, "mean_absolute_difference_in_changes_between_members_as_percent_of_their_mean_size": 8.3}, "HSE06 against r²SCAN+rVV10": {"on_each_member's_sign": {"agree": 3, "disagree": 0}, "on_each_pair's_order": {"agree": 3, "disagree": 0}, "mean_difference": 1.21, "mean_absolute_difference_as_percent_of_the_mean_size": 50.9, "mean_absolute_difference_in_changes_between_members_as_percent_of_their_mean_size": 16.7}, "dielectric-dependent hybrid against r²SCAN+rVV10": {"on_each_member's_sign": {"agree": 3, "disagree": 0}, "on_each_pair's_order": {"agree": 3, "disagree": 0}, "mean_difference": 0.983, "mean_absolute_difference_as_percent_of_the_mean_size": 41.3, "mean_absolute_difference_in_changes_between_members_as_percent_of_their_mean_size": 111.1}}}]}